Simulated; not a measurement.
{"reaction": "[Sn(OH)₆]²⁻ + C₃H₄O₄ ⇌ [Sn(C₃H₂O₄)(OH)₄]²⁻ + 2 H₂O", "what": "Exchange of hydroxide, oxide or water for C₃H₄O₄, to give Sn(IV) with 1 × malonate, at a net charge of −2", "ligand": {"name": "malonate", "as_a_neutral_molecule": "C₃H₄O₄", "SMILES_without_its_movable_protons,_and_with_its_donors_numbered": "[O-:1]C(=[O:2])CC([O-:3])=[O:4]"}, "about": "An equilibrium in water at 25 °C and infinite dilution, of the sort that decides what wet etches, cleans and polishes dissolve and keep in solution. A complex here has one central atom, and is given in its lowest form found, with whatever number of bound waters that has. Ions and ligands are crossed to fill series, so many of these species would really precipitate, polymerise or react further, or form too slowly to be seen, and none of that is considered.", "series": ["Exchange of hydroxide, oxide or water for C₃H₄O₄, to give M(IV) with 1 × malonate, at a net charge of −2", "Exchange of hydroxide, oxide or water for L, with a charge of 0, to give Sn(IV) with 1 × L, at a net charge of −2", "Exchange of hydroxide, oxide or water for C₃H₄O₄, to give Sn(IV) with n × malonate, at a net charge of −2", "Exchange of hydroxide, oxide or water for C₃H₄O₄, to give Sn(IV) with 1 × malonate, at a net charge of q"], "method": {"solvent": "There are two models of the water, both inside a continuum. The fuller one gives each solute 12 explicit outer waters, beyond any that are bound to its centre. The other has no outer waters. The continuum has no hydrogen bonds, and hydrates small or highly charged ions too weakly, so without outer waters a reaction that neutralises charge is often too favourable by many powers of ten.", "structures": "The learned potential OrbMol-v2, with a cheap continuum and corrections from DFT, searched the number of bound waters, the donors, the protons' places, the shape and the conformation. The lowest forms were then relaxed in B3LYP-D4 by PySCF, in C-PCM water with SMD's radii, with def2-SVP on H to F, def2-TZVP on heavier atoms (less the main groups' f functions), and diffuse functions on N, chalcogens and halogens. They were ranked by their free energy in ωB97M-V, the main method, less 8 kJ/mol for each bound water, which is our estimate of its gain from outer waters. The lowest was given outer waters, as were any close second and any likely form with one or two more bound waters, which may last only among outer ones. The lowest of those was then taken, by that method and the potential's vibrations, or by DFT's own where those were in doubt. It's used in every method. The model with no outer waters uses the form from which that cluster was begun, which needn't be its own lowest. Except under its clusters, a species is described below as it is with no outer waters.", "outer_waters": "The learned potential searched about 250 arrangements of the outer waters on that form, and B3LYP-D4 relaxed the whole of the likeliest cluster in which the solute keeps its protons and ligands. Its vibrations are from one-sided differences of DFT's forces, less the potential's estimate of their anharmonic error. A solute X has the chemical potential of X(H₂O)₁₂, less that of (H₂O)₁₂ at a twelfth of the liquid's concentration. One minimum so stands for the liquid's many arrangements. Bound waters may come off as it relaxes, which leaves more than 12 outer ones, and those further ones are subtracted at water's own chemical potential. The solute's conformation isn't searched again among the waters, so it may keep an inner hydrogen bond that they would really open. A free ligand, or an ion with only water's ligands, usually has the mean of two or three independent searches. Any CCSD(T) value with outer waters is ωB97M-V's, plus what CCSD(T) changes in the reaction without them, in which each proton is for this counted as H₃O⁺ less H₂O. There is none if a species has another form among the waters.", "free_energies": "All methods share the terms for nuclear motion: a rigid rotor with B3LYP-D4's unscaled harmonic vibrations, from differences of its forces, with Grimme's free-rotor entropy for modes under about 100 cm⁻¹. Small imaginary wavenumbers, which waters' nearly free turns often give, count as real. The terms include the spin's multiplicity and the symmetry number, which for a complex and its clusters is that of its donors on the nearest ideal polyhedron, halved if it's chiral and its ligand isn't. A linear complex has the whole molecule's, if that is larger. Other forms, conformers and orbital degeneracy aren't counted. Solutes are at 1 mol/L, and water is the pure liquid.", "open_forms": "Where one of the free ligand's lowest forms was closed by a hydrogen bond from an acidic OH, its open conformers were searched too, and the lowest was also given outer waters, unless it lay far higher.", "energies": "Final energies are single points by PySCF, in the def2-TZVPD basis with density fitting, in SMD's continuum of water at 25 °C, with SMD18's radii for Br and I and at least 2 Å for each metal. Elements past Kr have def2's scalar-relativistic core potentials, and there is no other relativity, no spin–orbit coupling and no counterpoise correction. The second continuum is C-PCM, with 1.2 times the van der Waals radii (1.32 Å for H, and at least 2.4 Å for metals) and no surface tensions. The values in a vacuum are on the same structures. There most ions with two or more negative charges don't bind their last electrons, which only the basis holds in. CCSD(T) is a composite estimate of its basis limit in a vacuum, with ωB97M-V's solvation energy added: Hartree–Fock in quadruple zeta, MP2's correlation extrapolated from triple and quadruple zeta (both by PySCF), and Psi4's DLPNO-CCSD(T) less its local MP2 in triple zeta, with its normal cut-offs, but for a tight one on pairs and looser ones on triples. The bases are jun-cc-pV(n+d)Z for H, B to F and Al to Cl, cc-pwCVnZ for the d block, and aug-cc-pwCVnZ less its highest diffuse shell for the heavier p block, with core potentials from Cu on. The d block's outer cores and the heavier p block's d shells are correlated, and other cores are frozen. On 14 small reactions of ours, the local approximation was 0.014 eV (0.6% of their mean size) from canonical CCSD(T) on average, and at most 0.04 eV (3%), and bound every complex a little too weakly.", "water": "With outer waters, a water molecule's chemical potential is the step from (H₂O)₁₂ to (H₂O)₁₃, by the means of about 16 searches of each. Without them, it's that of one molecule in the continuum, at 55.34 mol/L.", "properties": "Charges, spins and Wiberg's bond orders are of ωB97M-V's orbitals in SMD, in intrinsic atomic orbitals that are built on the free atoms' Hartree–Fock orbitals. The frontier levels are that calculation's too, where the lowest empty one is often a diffuse state, and the dipole is about the centre of mass.", "tests": "Of 464 species that were searched again with twice the starts, 13 came out over 14 kJ/mol lower with outer waters, which is 2.5 powers of ten in a constant, and 13 as much higher. The largest fall was 25 kJ/mol. Of 925 searches of outer waters on ions that had several, 1 ended over 25 kJ/mol above their middle one, or the lower of two. Such a stray is left out, but wouldn't be noticed in a complex with a ligand, which nearly always has only one. In 189 reactions with no outer waters, ωB97M-V/def2-QZVPPD was 2.9 kJ/mol from the main method on average (4.2% of their free energies' mean size). In 189 reactions with no outer waters, ωB97M-V by Psi4 was 0.9 kJ/mol from the main method on average (1.3% of their free energies' mean size).", "runs": "The runs below include those on rival forms, whose warnings needn't apply to the forms that are used."}, "results": [{"model": "with 12 outer waters", "equation": "[Sn(OH)₆]²⁻ + C₃H₄O₄ ⇌ [Sn(C₃H₂O₄)(OH)₄]²⁻ + 2 H₂O", "known_error": "We found too few measured constants of this sort to check it. As a rough guide, this is the check of our binding constants. Against 553 binding constants that were measured, or follow from measured constants, ωB97M-V's values with 12 outer waters were 2.5 powers of ten off on average (50% of their mean size), with a mean error of +1.8.", "scatter": "Independent searches of one solute's outer waters scatter by about 6 kJ/mol, which here is a standard deviation of about 1.3 in the value.", "log₁₀ K of exchange": {"ωB97M-V": 10.8, "PBE0-D3(BJ)": 11.1, "r²SCAN-D4": 9.3, "CCSD(T)": 10.9}, "agreement": "The 4 methods agree in sign, and span 1.8, or 17% of ωB97M-V's value. They share the structures and the model of the water, whose errors aren't in that spread."}, {"model": "with no outer waters", "equation": "[Sn(OH)₆]²⁻ + C₃H₄O₄ ⇌ [Sn(C₃H₂O₄)(OH)₄]²⁻ + 2 H₂O", "known_error": "We found too few measured constants of this sort to check it. As a rough guide, this is the check of our binding constants. Against 553 binding constants that were measured, or follow from measured constants, ωB97M-V's values with no outer waters were 9.3 powers of ten off on average (185% of their mean size), with a mean error of +9.3.", "log₁₀ K of exchange": {"ωB97M-V": 16.8, "PBE0-D3(BJ)": 17.6, "r²SCAN-D4": 17.0, "LC-ωPBE-D3(BJ)": 17.8, "CCSD(T)": 17.0}, "agreement": "The 5 methods agree in sign, and span 1.0, or 6% of ωB97M-V's value. They share the structures and the model of the water, whose errors aren't in that spread.", "in_another_continuum": {"ωB97M-V in C-PCM": 20.0}}], "free_energy's_parts_kJ_per_mol": {"ωB97M-V energy in a vacuum": -206.2, "ωB97M-V SMD solvation": 122.5, "B3LYP-D4 nuclear motion, with spin and symmetry": -12.3, "total with no outer waters": -96.0, "ωB97M-V change to the model with outer waters": 34.6, "total with 12 outer waters": -61.4}, "species": [{"species": "[Sn(OH)₆]²⁻", "spin": "singlet", "coordination_number": 6, "shape": "octahedral", "bonds_to_the_centre": [{"donor": "OH", "B3LYP-D4_lengths_Å": [2.088, 2.088, 2.088, 2.101, 2.101, 2.102], "ωB97M-V_bond_orders": [0.5, 0.5, 0.5, 0.49, 0.49, 0.49]}], "ωB97M-V_charges_e": {"Sn": 1.9, "OH, on average": -0.65}, "most_positive_proton": {"on": "O", "ωB97M-V_charge_e": 0.371, "B3LYP-D4_bond_length_Å": 0.969}, "ωB97M-V_levels_eV": {"highest filled": -9.989, "lowest empty": 0.61}, "ωB97M-V_dipole_D": 6.1, "ωB97M-V_SMD_solvation_energy_kJ_per_mol": -931.0, "CCSD_T1_diagnostic": 0.016, "B3LYP-D4_zero_point_energy_kJ_per_mol": 197.1, "B3LYP-D4_symmetric_stretch_of_the_bonds_to_the_centre_cm⁻¹": 502, "symmetry_number": 24, "searched": {"relaxations by the learned potential": 264, "constitutions ranked by DFT": 5, "forms that DFT began to relax": 5}, "its_clusters_with_outer_waters": [{"hydrogen_bonds_given_to_the_outer_waters": 6, "hydrogen_bonds_taken_from_them": 10, "ωB97M-V_charge_on_them_e": -0.72, "B3LYP-D4_bonds_to_the_centre_Å": {"OH": [2.075, 2.079, 2.095, 2.101, 2.102, 2.108]}, "ωB97M-V_chemical_potential_less_that_with_no_outer_waters_kJ_per_mol": -36.4}, {"hydrogen_bonds_given_to_the_outer_waters": 5, "hydrogen_bonds_taken_from_them": 10, "ωB97M-V_charge_on_them_e": -0.75, "B3LYP-D4_bonds_to_the_centre_Å": {"OH": [2.063, 2.078, 2.1, 2.107, 2.107, 2.112]}, "ωB97M-V_chemical_potential_less_that_with_no_outer_waters_kJ_per_mol": -35.8}, {"hydrogen_bonds_given_to_the_outer_waters": 6, "hydrogen_bonds_taken_from_them": 10, "ωB97M-V_charge_on_them_e": -0.72, "B3LYP-D4_bonds_to_the_centre_Å": {"OH": [2.079, 2.08, 2.092, 2.097, 2.098, 2.111]}, "ωB97M-V_chemical_potential_less_that_with_no_outer_waters_kJ_per_mol": -33.5}]}, {"species": "C₃H₄O₄", "spin": "singlet", "the_ligands'_movable_protons_are_on": {"carboxyl O": 2}, "most_positive_proton": {"on": "O", "ωB97M-V_charge_e": 0.434, "B3LYP-D4_bond_length_Å": 0.977}, "ωB97M-V_most_negative_donor's_charge_e": -0.59, "ωB97M-V_levels_eV": {"highest filled": -10.992, "lowest empty": 0.852}, "ωB97M-V_dipole_D": 4.01, "ωB97M-V_SMD_solvation_energy_kJ_per_mol": -56.5, "CCSD_T1_diagnostic": 0.0157, "B3LYP-D4_zero_point_energy_kJ_per_mol": 200.4, "symmetry_number": 1, "searched": {"relaxations by the learned potential": 352, "constitutions ranked by DFT": 2, "forms that DFT began to relax": 8}, "other_forms": [{"form": "C₃H₄O₄", "spin": "singlet", "the_ligands'_movable_protons_are_on": {"carboxyl O": 2}, "conformation": "closed by a hydrogen bond from an acidic OH to another of its oxygens", "free_energy_above_it_with_no_outer_waters_kJ_per_mol": {"ωB97M-V": -3.6, "PBE0-D3(BJ)": -7.9, "r²SCAN-D4": -8.0, "LC-ωPBE-D3(BJ)": -5.3}}], "forms_compared_with_outer_waters": {"about": "Each is from its own search, and as DFT left it. Their free energies are by ωB97M-V and the learned potential's vibrations, and are unsure by about 10 kJ/mol. ", "forms": [{"form": "C₃H₄O₄", "spin": "singlet", "the_ligands'_movable_protons_are_on": {"carboxyl O": 2}, "free_energy_kJ_per_mol": 0}, {"form": "C₃H₄O₄", "spin": "singlet", "the_ligands'_movable_protons_are_on": {"carboxyl O": 2}, "conformation": "closed by a hydrogen bond from an acidic OH to another of its oxygens", "free_energy_kJ_per_mol": 7}]}, "its_clusters_with_outer_waters": [{"hydrogen_bonds_given_to_the_outer_waters": 2, "hydrogen_bonds_taken_from_them": 4, "ωB97M-V_charge_on_them_e": 0.11, "ωB97M-V_chemical_potential_less_that_with_no_outer_waters_kJ_per_mol": 4.6}, {"hydrogen_bonds_given_to_the_outer_waters": 2, "hydrogen_bonds_taken_from_them": 5, "ωB97M-V_charge_on_them_e": 0.05, "ωB97M-V_chemical_potential_less_that_with_no_outer_waters_kJ_per_mol": -3.6}, {"hydrogen_bonds_given_to_the_outer_waters": 2, "hydrogen_bonds_taken_from_them": 3, "ωB97M-V_charge_on_them_e": 0.13, "ωB97M-V_chemical_potential_less_that_with_no_outer_waters_kJ_per_mol": 4.9}]}, {"species": "[Sn(C₃H₂O₄)(OH)₄]²⁻", "spin": "singlet", "coordination_number": 6, "shape": "octahedral", "opposite_each_other": ["OH and OH", "OH and carboxyl O of C₃H₂O₄", "OH and carboxyl O of C₃H₂O₄"], "bonds_to_the_centre": [{"donor": "carboxyl O of C₃H₂O₄", "B3LYP-D4_lengths_Å": [2.155, 2.167], "ωB97M-V_bond_orders": [0.37, 0.36]}, {"donor": "OH", "B3LYP-D4_lengths_Å": [2.055, 2.055, 2.059, 2.059], "ωB97M-V_bond_orders": [0.55, 0.55, 0.55, 0.54]}], "ωB97M-V_charges_e": {"Sn": 1.92, "C₃H₂O₄": -1.47, "OH, on average": -0.61}, "most_positive_proton": {"on": "O", "ωB97M-V_charge_e": 0.381, "B3LYP-D4_bond_length_Å": 0.969}, "ωB97M-V_levels_eV": {"highest filled": -9.869, "lowest empty": 0.589}, "ωB97M-V_dipole_D": 8.55, "ωB97M-V_SMD_solvation_energy_kJ_per_mol": -803.5, "CCSD_T1_diagnostic": 0.0166, "B3LYP-D4_zero_point_energy_kJ_per_mol": 275.4, "symmetry_number": 2, "searched": {"relaxations by the learned potential": 220, "constitutions ranked by DFT": 11, "forms that DFT began to relax": 9}, "B3LYP-D4_harmonic_wavenumbers_cm⁻¹": "51i 49 65 99 108 118 148 154 178 187 196 201 207 215 224 234 238 315 420 444 459 493 517 522 559 651 724 802 811 815 822 841 949 971 979 1170 1298 1335 1392 1416 1616 1642 3058 3165 3794 3794 3795 3798", "B3LYP-D4_atoms_Å": "Sn 0.000 0.000 0.000; O -0.052 -0.344 2.139; C -0.495 -1.373 2.780; O -0.396 -1.475 4.011; C -1.200 -2.477 1.997; C -0.488 -3.001 0.754; O -0.052 -2.152 -0.116; O -0.378 -4.224 0.590; H -1.416 -3.315 2.668; H -2.157 -2.051 1.652; O -2.051 0.095 0.159; O 2.034 -0.272 0.105; O -0.079 -0.043 -2.057; O 0.270 2.016 0.298; H -2.422 0.209 -0.729; H 2.469 0.590 0.188; H 0.239 0.802 -2.411; H -0.592 2.457 0.339", "its_clusters_with_outer_waters": [{"hydrogen_bonds_given_to_the_outer_waters": 4, "hydrogen_bonds_taken_from_them": 9, "ωB97M-V_charge_on_them_e": -0.53, "B3LYP-D4_bonds_to_the_centre_Å": {"carboxyl O of C₃H₂O₄": [2.134, 2.154], "OH": [2.049, 2.051, 2.064, 2.071]}, "ωB97M-V_chemical_potential_less_that_with_no_outer_waters_kJ_per_mol": -16.8}], "the_first_cluster's_B3LYP-D4_atoms_Å": "Sn 0.000 0.000 0.000; O 0.065 -0.636 2.057; C -0.275 -1.759 2.585; O -0.107 -1.983 3.796; C -0.947 -2.828 1.732; C -0.409 -3.083 0.333; O -0.115 -2.088 -0.428; O -0.310 -4.256 -0.067; H -0.966 -3.772 2.284; H -1.993 -2.500 1.602; O -2.049 0.103 0.286; O 2.034 -0.256 -0.084; O -0.212 0.257 -2.022; O 0.276 1.944 0.637; H -2.502 0.179 -0.578; H 2.492 0.429 0.438; H 0.346 0.987 -2.388; H -0.533 2.282 1.072; O -0.790 -4.340 5.042; H -0.549 -3.498 4.587; H -0.537 -4.200 5.967; O 3.898 1.286 -3.334; H 3.700 0.369 -3.008; H 4.190 1.170 -4.251; O 2.759 2.015 1.700; H 1.817 2.108 1.405; H 3.230 2.731 1.249; O 3.150 -1.132 -2.325; H 2.759 -0.793 -1.467; H 2.355 -1.315 -2.885; O 1.186 3.910 -0.940; H 0.480 4.568 -1.017; H 0.813 3.195 -0.352; O -2.835 0.344 -2.511; H -3.104 1.253 -2.708; H -1.840 0.375 -2.453; O -2.375 2.424 1.667; H -2.393 1.584 1.139; H -2.851 3.071 1.125; O -3.771 -0.786 2.187; H -3.129 -0.485 1.493; H -4.198 0.028 2.490; O 1.299 2.277 -3.158; H 1.304 2.927 -2.416; H 2.231 1.967 -3.239; O 0.784 -1.697 -3.651; H 0.329 -1.071 -3.032; H 0.698 -2.594 -3.253; O 3.561 -3.799 -1.837; H 4.246 -4.129 -2.438; H 3.517 -2.823 -2.006; O 0.905 -4.300 -2.582; H 0.441 -4.303 -1.712; H 1.856 -4.214 -2.346"}], "run_times": ["a search by a learned potential (OrbMol-v2, with a cheap continuum), with single points by B3LYP-D4 in C-PCM water in PySCF, 3 runs (3 to 13 atoms): 18 to 197 s each on 8 vCPUs (AMD EPYC).", "relaxation of the likeliest forms by B3LYP-D4 in C-PCM water, in PySCF, 2 runs (13 to 21 atoms): 133 to 591 s each on 8 vCPUs (AMD EPYC, Intel Xeon).", "a search by a learned potential (OrbMol-v2, with a cheap continuum), with single points and forces by B3LYP-D4 in C-PCM water in PySCF, 2 runs (11 to 13 atoms): 128 to 156 s each on 8 vCPUs (AMD EPYC).", "relaxation of the likeliest forms by B3LYP-D4 in C-PCM water, in PySCF, 3 runs (3 to 11 atoms): 17 to 144 s each on 4 vCPUs (AMD EPYC).", "vibrations by B3LYP-D4 in C-PCM water, in PySCF, 3 runs (3 to 11 atoms): 5 to 209 s each on 4 vCPUs (AMD EPYC).", "def2-TZVPD single points in PySCF, in four functionals in SMD water, and in ωB97M-V also in C-PCM and a vacuum, 13 runs (3 to 21 atoms): 11 to 939 s each on 4 vCPUs (AMD EPYC, Intel Xeon).", "vibrations by B3LYP-D4 in C-PCM water, in PySCF, 2 runs (13 to 18 atoms): 118 to 431 s each on 16 vCPUs (AMD EPYC).", "a search of outer waters by a learned potential (OrbMol-v2, with a cheap continuum), 10 runs (47 to 54 atoms): 632 to 1,209 s each on 32 vCPUs (AMD EPYC, Intel Xeon).", "relaxation with outer waters by B3LYP-D4 in C-PCM water, in PySCF, 10 runs (47 to 54 atoms): 398 to 1,050 s each on 16 vCPUs (AMD EPYC, Intel Xeon).", "vibrations with outer waters by B3LYP-D4 in C-PCM water, in PySCF, 12 runs (47 to 54 atoms): 1,184 to 2,318 s each on 32 vCPUs (AMD EPYC, Intel Xeon).", "def2-TZVPD single points in PySCF, in three functionals in SMD water, 9 runs (47 to 49 atoms): 655 to 1,094 s each on 16 vCPUs (AMD EPYC, Intel Xeon).", "a search by a learned potential (OrbMol-v2, with a cheap continuum), with single points and forces by B3LYP-D4 in C-PCM water in PySCF (21 atoms): 368 s on 16 vCPUs (AMD EPYC).", "def2-TZVPD single points in PySCF, in three functionals in SMD water (54 atoms): 861 s on 32 vCPUs (Intel Xeon)."]}